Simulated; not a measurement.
{"formula": "LaYFe4", "space_group": "F-43m", "property": "relaxed structure and formation energy", "method": {"name": "r²SCAN", "program": "dft", "known_error": "On magnetic metals in our tests, it missed measured formation enthalpies by 0.08 eV per atom and volumes by 2% on average. Its competing phases and elements may have used any of our builds. Put on one zero, their energies agreed within 0.13 meV per atom in nine of ten, but about one magnetic run in fifty ended in another state."}, "notes": ["A learned potential took the relaxation's first steps, and DFT finished it. No distortion of lower symmetry was looked for, except any that an order of spins or orbitals brings, so the crystal may be unstable against one.", "The hull is built from a list of measured and predicted phases of these elements, in the same method. Most of those were relaxed by a learned potential and then loosely by DFT, which in a few left the potential's cell as it was.", "In our tests the cohesive energies of 22 transition metals missed by 0.4 eV per atom on average, and a compound carries its elements' errors in proportion.", "The states at the Fermi level are averaged over about 0.1 eV.", "Our list of phases has no other structure of this formula, so none was compared.", "r²SCAN puts the magnetic metals Cr, Fe and Co too low in energy beside many of their compounds, so one that has been made can seem unstable, most of all where that element is among its competing phases. In our tests, the formation energies of CoSb, Co₂P, Zr₂Co, HfCo₂, FeGe, FeSi and Cr₃Si lay about 0.1 to 0.2 eV per atom above measured ones, but those of Pt's alloys with Cr or Fe (CrPt₃, FePt, FePt₃ and Fe₃Pt) lay about as far below.", "r²SCAN can give a metal moments that are too large, or that the real one lacks, and can choose the wrong order."], "structure": {"cell": {"a": 7.443}, "sites": [["La", "4a", 0, 0, 0], ["Y", "4c", 0.25, 0.25, 0.25], ["Fe", "16e", 0.6251, 0.6251, 0.6251]], "relaxed_in": "r²SCAN", "before_relaxation": {"source": "a calculated one from the Alexandria database", "space_group": "F-43m", "cell": {"a": 7.389}, "sites": [["La", "4a", 0, 0, 0], ["Y", "4c", 0.25, 0.25, 0.25], ["Fe", "16e", 0.6248, 0.6248, 0.6248]]}}, "values": {"formation_energy_eV_per_atom": 0.136, "energy_above_hull_meV_per_atom": 150, "cohesive_energy_eV_per_atom": 4.32, "band_gap_eV": 0.0, "states_at_fermi_level_per_eV_per_atom": 0.79, "unenhanced_sommerfeld_coefficient_mJ_per_K2_per_mol_of_atoms": 1.87, "density_g_per_cm3": 7.27, "volume_Å3_per_atom": 17.18, "magnetic_order": "ferrimagnetic", "kind_of_order_is_decided_in_this_method": true, "net_moment_μB_per_formula_unit": 8.04, "dimensions_of_bonding": 3, "is_polar": false, "nearest_neighbours_Å": {"Fe–Fe": 2.63, "La–Fe": 3.09, "Y–Fe": 3.09}, "neighbours": {"La": "12 Fe at 3.09 Å and 4 Y at 3.22 Å", "Y": "12 Fe at 3.09 Å and 4 La at 3.22 Å", "Fe": "6 Fe at 2.63 Å, 3 La at 3.09 Å and 3 Y at 3.09 Å [icosahedron]"}, "lowest_mixture_of_other_formulas": [{"formula": "Y6Fe23", "space_group": "Fm-3m", "share_of_atoms": 0.806, "formation_energy_eV_per_atom": -0.017, "structure_is_from": "the Materials Project"}, {"formula": "La", "share_of_atoms": 0.167}, {"formula": "Fe", "share_of_atoms": 0.028}], "energy_above_that_mixture_meV_per_atom": 150}, "notes_on_the_results": {"notes": ["The formation energy is relative to double hcp La, hcp Y (ferromagnetic in r²SCAN, unlike the real metal; the moments lower that metal by about 40 meV per Y atom) and ferromagnetic bcc Fe.", "The relaxed crystal is itself among the listed phases, one built by analogy with a form of DyYFe₄."]}, "run_times": {"relaxation_and_ground_state": ["The learned potential PET-OMat, first guess at the structure, which DFT may not use (6 atoms): 8 s on 4 vCPUs (AMD EPYC).", "r²SCAN single point, 2 runs (6 atoms, spin-polarised): 14 s (432 k-points, light settings) and 17 s (5×5×5 k-mesh) on 4 vCPUs (Intel Xeon).", "r²SCAN relaxation (6 atoms, 7×7×7 k-mesh, spin-polarised, 5 steps): 21 s on 4 vCPUs (Intel Xeon).", "r²SCAN relaxation, 5 runs (12 atoms, spin-polarised): from 18 s (196 k-points, 6 steps) to 88 s (245 k-points, 8 steps) on 16 vCPUs (Intel Xeon), summing to 3.6 min.", "r²SCAN single point, 10 runs: from 6 s (6 atoms, 432 k-points, light settings) to 52 s (12 atoms, 49 k-points, spin-polarised) on 4 vCPUs (Intel Xeon), summing to 3.7 min.", "r²SCAN single point, 3 runs (12 atoms, spin-polarised): from 18 s to 48 s (both of those: 500 k-points) on 16 vCPUs (Intel Xeon), summing to 90 s.", "r²SCAN single point with band energies (6 atoms, 1,024 k-points, bands at 83 k-points, spin-polarised): 27 s on 4 vCPUs (Intel Xeon).", "Together these used 1.7 vCPU-hours."]}}